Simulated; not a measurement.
{"formula": "SrPb2O2Se", "space_group": "P2_1/m", "property": "effective masses", "method": {"name": "r²SCAN without spin–orbit coupling or phonons, as the bare bands' conductivity masses, averaged over each edge's carriers at 300 K", "program": "The DFT code and BoltzTraP2 26.3.1", "known_error": "Without spin–orbit coupling, masses in compounds of Tl, Pb, Bi, Po or At can be far off, and in our tests on two lead chalcogenides were about four times the measured ones or more."}, "notes": ["A carrier's mass is the harmonic mean over directions.", "The distance to the next band is the least at one k-point, among the states within 0.1 eV of the edge.", "Spin–orbit coupling on its heavy atoms can change the masses markedly.", "Coordinates of k are in the reciprocal axes of the conventional cell.", "The remaining notes are on the crystal's structure and ground state.", "The gap in r²SCAN is typically 20 to 30% too narrow, by our tests.", "With spin–orbit coupling a gap in r²SCAN is usually too narrow, so it needn't be nearer the real one than the gap without."], "caution": "Some of these results are doubtful; see the notes after them.", "values": {"electron_mass_mₑ": 0.55, "electron_masses_by_direction_mₑ": {"at 19° from c": 0.35, "along b": 0.52, "at 19° from the normal to the bc plane": 1.5}, "electron_density_of_states_mass_mₑ": 1.6, "effective_density_of_conduction_states_at_300_K_per_cm3": 4.9e+19, "conduction_bottom_at": "near k = (0.17, 0.22, −0.43)", "distance_to_the_next_conduction_band_eV": 0.07, "hole_mass_mₑ": 1.1, "hole_masses_by_direction_mₑ": {"along b": 0.69, "at 7° from [101]": 1.3, "at 7° from [10−1]": 1.9}, "hole_density_of_states_mass_mₑ": 2.8, "effective_density_of_valence_states_at_300_K_per_cm3": 1.2e+20, "valence_top_at": "near k = (0.01, 0.47, −0.04)", "distance_to_the_next_valence_band_eV": 0.0}, "structure": {"cell": {"a": 7.047, "b": 6.002, "c": 7.067, "beta": 109.11}, "sites": [["Sr", "2e", 0.1679, 0.25, 0.4565], ["Pb", "2e", 0.0772, 0.25, 0.9215], ["Pb", "2e", 0.6306, 0.25, 0.1487], ["O", "4f", 0.1304, 0.5039, 0.7206], ["Se", "2e", 0.6571, 0.25, 0.7298]], "relaxed_in": "r²SCAN", "starting_structure": "a calculated one from the Alexandria database"}, "ground_state": {"method": "r²SCAN", "program": "dft", "energy_above_hull_meV_per_atom": 0, "magnetic_order": "none"}, "notes_on_the_results": {"notes": ["HSE06 puts the valence top at zone-boundary point k = (0.5, 0, −0.5), so the holes' masses may differ from these."]}, "run_times": {"this_property": ["r²SCAN single point with band energies, 6 runs (12 atoms, 36 k-points): from 6 s (bands at 63 k-points) to 19 s (bands at 320 k-points) on 16 vCPUs (Intel Xeon), summing to 84 s.", "r²SCAN single point with band energies (12 atoms, 36 k-points, bands at 2 k-points): 8 s on 4 vCPUs (Intel Xeon).", "BoltzTraP2, band interpolation and Boltzmann transport (12 atoms, 7 bands, 666 irreducible k-points): 24 s on 4 vCPUs (AMD EPYC).", "Together these used 25 vCPU-minutes."]}}